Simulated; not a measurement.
{"property": "migration barrier of a dopant or an impurity", "host": "Rh", "host_structure": "fcc", "guest": "Ga", "defect": "Ga on a site of Rh, paired with a vacancy of Rh", "definition": "The highest point of the lowest path that was found on which the guest can travel without end in at least one direction, counted from the defect's lowest form (a form is a relaxed local minimum). As for diffusion in equilibrium, the path needn't pass through that form, though a guest that starts there has to get out of it first. Only paths on which the vacancy stays within 3.9 Å of the guest's site count, so the path has any way that the vacancy needs round the guest as well as their exchange. It leaves out the energy to form the vacancy.", "method": "Plane-wave PAW DFT in our DFT code, on the host's r²SCAN lattice, with the supercell fixed and all atoms free. Forms were relaxed from many starts and joined by climbing-image elastic bands, in r²SCAN at 420 eV, in 108 sites with 2×2×2 k-points. In all it took 7 relaxations and 8 bands in r²SCAN. r²SCAN's barrier is from single points on the deciding structures, at 520 eV with 4×4×4 k-points. It has no spin polarisation. There is no zero-point, thermal, spin–orbit or added dispersion term.", "known_errors": "r²SCAN missed 10 measured activation energies of solutes in Cu and Al by 0.23 eV on average (at worst 0.56 too low). No other host was checked. The search can miss a lower form or path. A second one, with other random starts and twice the effort, moved 3 of 97 barriers by over 0.1 eV. VASP, on the same structures, came within 0.02 eV of 18 r²SCAN barriers of closed-shell defects in hosts with a gap, on average, and 0.11 at worst.", "migration_barrier_eV": {"r2SCAN": 1.63}, "r2SCAN_barrier_is_for_travel": "in all three dimensions", "highest_hop_in_which_the_guest_moves": {"top_over_the_lowest_form_eV": {"r2SCAN": 0.59}, "top_over_its_own_lower_end_in_r2SCAN_as_relaxed_eV": 0.57}, "diffusion_by_thermal_vacancies": {"about": "The activation energy is the formation energy, less the binding (positive if they attract), plus the migration barrier, all in r²SCAN.", "r2SCAN_vacancy_formation_eV": 1.81, "r2SCAN_binding_of_the_lowest_pair_eV": 0.08, "r2SCAN_activation_energy_eV": 3.36}, "directions": {"about": "These are r²SCAN's as relaxed, and those by extent count from form A. Directions and planes are in the conventional cell, and stand for their equivalents, which together may span more dimensions than one path does. All but the lowest had a lighter search, and so are upper bounds.", "r2SCAN_barriers_by_extent_of_travel_eV": {"in all three dimensions": 1.55}}, "path": {"about": "Structures and energies here are r²SCAN's as relaxed, before the final single points, and energies count from form A. A letter stands for all of a form's copies by symmetry, and a hop may be taken either way. Up to five of the lowest forms are listed, with those on the path. Other atoms than those named may lie well off their sites.", "forms": {"A": {"r2SCAN_energy_eV": 0.0, "is": "Ga on a site of Rh, with a site of Rh empty 2.7 Å from its own. Nearest to the guest are 11 Rh at 2.63 to 2.77 Å."}, "B": {"r2SCAN_energy_eV": 0.17, "is": "Ga on a site of Rh, with a site of Rh empty 3.8 Å from its own. Nearest to the guest are 12 Rh at 2.68 to 2.70 Å."}}, "hops": [{"hop": 1, "between": ["A", "A"], "largest_moves": "Rh by 2.6 Å", "r2SCAN_energies_along_it_eV": [0.0, 0.34, 1.19, 1.55, 1.31, 0.75, 0.22, 0.0], "is_the_highest": true}, {"hop": 2, "between": ["A", "A"], "largest_moves": "Ga by 2.5 Å", "r2SCAN_energies_along_it_eV": [0.0, 0.16, 0.47, 0.57, 0.45, 0.18, 0.0]}], "a_sequence_of_hops_that_repeats": [1, 2], "at_the_highest_saddle": "Nearest to the guest are 11 Rh at 2.42 to 2.86 Å."}, "r2SCAN_as_relaxed_by_sites_in_the_supercell_eV": {"108": 1.55}, "structures": {"about": "The cells are the host's r²SCAN ones. The atoms are those within 4.5 Å of the guest, in Å from it, as r²SCAN relaxed them. The saddle needn't lie beside the lowest form.", "space_group": "Fm-3m (225)", "conventional_cell_ang": [[3.8, 0.0, 0.0], [0.0, 3.8, 0.0], [0.0, 0.0, 3.8]], "supercell_ang": [[0.0, 0.0, 11.4], [11.4, 0.0, 0.0], [0.0, 11.4, 0.0]], "lowest_form": ["Ga 0.00 0.00 0.00", "Rh 1.83 -0.04 1.89", "Rh 1.83 -0.05 -1.89", "Rh -0.04 1.83 1.89", "Rh -0.05 1.83 -1.89", "Rh -1.95 1.83 0.00", "Rh 1.83 -1.95 0.00", "Rh -0.07 -1.97 1.89", "Rh -1.97 -0.07 1.89", "Rh -0.07 -1.97 -1.90", "Rh -1.97 -0.07 -1.90", "Rh -1.96 -1.96 0.00", "Rh -0.04 3.70 0.00", "Rh 3.70 -0.04 0.00", "Rh -0.07 -0.07 3.79", "Rh -0.07 -0.07 -3.79", "Rh -0.07 -3.86 0.00", "Rh -3.86 -0.07 0.00"], "highest_saddle": ["Ga 0.00 0.00 0.00", "Rh 2.00 0.96 0.96", "Rh -1.73 -1.86 0.07", "Rh -1.73 0.07 -1.86", "Rh 0.20 -1.84 -1.84", "Rh -1.72 1.99 0.07", "Rh -1.72 0.07 1.99", "Rh 0.22 1.98 -1.80", "Rh 0.22 -1.80 1.98", "Rh 2.10 0.12 -1.75", "Rh 2.10 -1.75 0.12", "Rh 0.07 2.02 2.02", "Rh -3.60 0.07 0.07", "Rh 0.21 0.07 -3.71", "Rh 0.21 -3.71 0.07", "Rh 0.21 0.07 3.85", "Rh 0.21 3.85 0.07", "Rh 4.11 0.04 0.04", "Rh -3.60 -1.84 -1.84", "Rh -1.71 -1.83 -3.73", "Rh -1.71 -3.73 -1.83"]}, "warnings_in_any_run_including_those_set_aside": {"cutoff_below_recommended": "The cutoff of 420 eV is below the recommended 500 eV."}, "run_times": ["a stretch of the search, which is many r²SCAN relaxations and elastic bands, in our DFT code, 2 runs (107 atoms): 788 to 6,408 s each on 16 vCPUs (AMD EPYC).", "r²SCAN single point, at the higher cutoff and on the finer mesh, in our DFT code, 4 runs (107 atoms): 302 to 408 s each on 16 vCPUs (AMD EPYC).", "r²SCAN relaxation and single point of a cell without the pair, in our DFT code, 3 runs (107 to 108 atoms): 448 to 477 s each on 16 vCPUs (AMD EPYC)."]}